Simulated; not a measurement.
{"material": "amorphous SiO₂/largely crystalline HfO₂ with an oxide layer of Ge, at 3.6×10¹⁴ cations/cm²", "family": "thinner and thicker dipole layers between amorphous silica and largely crystalline hafnia", "design": {"dopant": "Ge", "codopant": null, "share": 50, "cations": 4}, "added_cations_1e14_per_cm2": {"Ge": 3.63}, "method": "Learned potentials made this structure. NEP89 quenched the two films, and PET-MAD relaxed them, and then, with every mass set to 25 u, melted the middle of the stack at 5000 K, held it at 3200 K for 4.5 ps, cooled it to 1400 K in 9 ps and then to 100 K, and relaxed it. r²SCAN at 500 eV (PAW, Γ point, dipole correction) then relaxed it for up to 12 steps, towards 0.12 eV/Å. Atoms tagged 0 stayed where the potentials put them, and those tagged 2 moved as one body. The undoped stacks' and crystalline oxides' values were calculated beforehand in the DFT code, with the same PAW files. A threshold shift is the vacuum step of a blank, which is the same stack with a layer of HfO₂, less this stack's. The blank's layer has as many cations as this one. What HSE06 adds to the blank is taken from a blank with eight. No cell was tested for whether bonds still join the silica to the hafnia.", "check_against_measurements": "At this dose the method failed its check. With La, Al and Y, mean shifts from the blank were 0.165 V off, where predicting no shift gives 0.166, though the three came out in the measured order. From the stack with no layer, which wasn't the check's zero, they were 0.05 V off. The measured values were interpolated or scaled from other doses, and the other elements and quantities are unchecked at this one. No measured shift was compared for Ge.", "limits": "There is no silicon channel, gate metal or fixed charge, and the layer was put at the interface by hand. The potentials have no explicit long-range electrostatics. PET-MAD's energies favour large dipoles more than r²SCAN's do, so it probably exaggerates differences between layers. The slab's free faces can set its gap. The melt's height is fixed by an assumed volume for each oxide, which the added thickness mostly repeats.", "note": "This is one small glass. Its step scatters from glass to glass by 0.6 to 1.2 V, depending on the layer, so only the mean of many is a prediction. A state's shares are as the DFT code divides it among the atoms, and another division would give other shares.", "zero_of_the_shifts": "The blank only adds HfO₂ to HfO₂, which should shift nothing, yet its vacuum step lies 0.21 ± 0.05 V from that of the stack with no layer, for an unknown cause. So the zero of these shifts is unsure by about that much, and those from the blank were mostly more negative than the measured ones.", "threshold_shift_of_all_cells_V": {"mean": 0.013, "standard_error": 0.075, "cells": 125, "mean_from_the_stack_with_no_layer": 0.232}, "r2SCAN": {"vacuum_step_hafnia_less_silica_eV": -2.015, "slab_gap_eV": 3.994, "highest_filled_state_shares": {"O": 0.93, "Si": 0.02, "Hf": 0.05, "Ge": 0.0}, "lowest_empty_state_shares": {"O": 0.39, "Si": 0.0, "Hf": 0.6, "Ge": 0.0}, "threshold_shift_V": 0.402, "largest_force_left_eV_per_angstrom": 0.109, "dopants": {"Ge": {"effective_coordination_number": 3.95, "oxygen_bond_angstrom": 1.753, "share_of_its_oxygens_on_Si": 0.47, "share_of_its_oxygens_on_Hf": 0.53}}, "Si_O_Si_bridges": 40, "oxygens_on_one_Si": 16, "O_O_bonds": 0}, "structure_from_the_learned_potentials": {"cell_angstrom": [10.5, 10.5, 28.0], "elements": "O O O O O O Si O O O O Si O Si O O O O O O Si Si O O O Si O O Si Si O O Si O O O Si Si O O O Si O Si O Si O O O O O Si Si Si O O Si Si O Si O Si O Si O O O Si O O O Si O Hf Hf O O Hf O Hf Hf O O Hf O O Hf O O O O O Hf Hf Hf O O O O O O Hf O Hf O O O Hf O Hf O Hf Hf Hf O O Hf O O O O O O Hf O O O O O O O O Hf O O O Hf Hf O O Hf Hf O O O O O Ge O O Ge O O Ge O Ge", "tags": "011100101001001010101011100101000010110010110100011001110010010011011101122211221122222221111111222122221222111221111121211112221121122121222111111111111111", "positions_angstrom": [[5.513, 0.102, 5.666], [9.823, 0.712, 10.066], [2.75, 5.577, 12.994], [6.522, 7.038, 10.344], [1.048, 9.253, 6.43], [4.401, 6.578, 8.554], [4.319, 3.854, 9.799], [0.268, 1.223, 5.625], [7.448, 2.015, 11.35], [9.171, 1.807, 7.611], [7.974, 6.078, 5.497], [6.69, 3.448, 11.571], [6.774, 4.021, 6.475], [9.333, 6.546, 8.239], [8.386, 10.302, 12.019], [2.059, 8.61, 8.743], [8.357, 6.69, 12.353], [5.366, 3.629, 8.557], [9.128, 6.527, 9.846], [2.837, 3.448, 9.117], [5.272, 7.619, 9.488], [8.251, 4.642, 6.276], [3.9, 5.214, 10.642], [7.439, 4.672, 10.823], [0.466, 0.406, 12.953], [6.03, 10.327, 8.68], [4.247, 4.987, 6.512], [6.32, 0.04, 10.214], [10.263, 1.562, 8.764], [2.583, 8.469, 10.292], [8.074, 7.434, 7.684], [4.642, 2.486, 6.258], [9.298, 1.867, 5.991], [9.106, 3.44, 5.554], [7.537, 1.398, 14.283], [2.879, 0.58, 6.165], [6.956, 0.465, 11.609], [2.527, 5.676, 11.389], [4.71, 0.629, 8.14], [7.489, 8.835, 5.57], [5.951, 0.076, 12.804], [4.408, 0.924, 6.55], [2.013, 7.104, 10.906], [6.62, 0.051, 14.324], [7.22, 0.104, 7.627], [7.253, 2.984, 14.507], [5.75, 8.758, 8.443], [9.016, 5.047, 7.665], [2.831, 7.26, 6.609], [1.301, 4.746, 10.895], [2.087, 9.597, 11.35], [1.318, 0.357, 6.546], [1.547, 7.996, 7.336], [1.588, 3.336, 10.172], [2.074, 9.06, 14.404], [0.267, 2.98, 9.348], [7.268, 7.373, 6.25], [4.265, 6.544, 6.932], [9.106, 10.336, 19.06], [5.257, 3.793, 6.944], [1.049, 0.831, 8.082], [5.466, 8.362, 17.866], [5.643, 7.14, 6.29], [7.098, 10.354, 6.015], [5.189, 3.138, 10.996], [4.196, 8.373, 10.433], [0.276, 7.023, 7.618], [9.617, 7.024, 13.356], [6.767, 3.734, 13.15], [9.98, 2.561, 12.477], [8.124, 0.929, 5.353], [7.868, 6.248, 10.865], [2.078, 2.03, 18.653], [0.324, 1.91, 22.216], [0.324, 7.165, 22.214], [5.576, 3.063, 22.638], [9.324, 7.473, 14.878], [1.359, 2.349, 13.237], [9.078, 8.315, 22.639], [9.075, 9.75, 21.111], [0.386, 0.462, 18.347], [7.92, 0.001, 16.83], [2.069, 8.313, 22.641], [7.324, 7.166, 22.22], [7.323, 0.661, 20.63], [3.823, 0.661, 20.628], [2.074, 4.499, 21.118], [5.574, 8.314, 22.647], [9.074, 5.872, 22.588], [7.238, 4.952, 17.044], [5.496, 9.815, 18.654], [5.58, 4.764, 19.025], [5.602, 3.521, 17.37], [2.067, 8.467, 16.355], [7.272, 0.752, 18.455], [0.337, 4.823, 17.033], [7.327, 3.387, 20.823], [3.824, 5.912, 20.633], [0.327, 5.904, 20.635], [3.671, 2.234, 16.661], [0.326, 3.378, 20.826], [3.823, 7.163, 22.219], [5.571, 0.623, 22.585], [2.073, 9.748, 21.109], [5.992, 3.097, 15.5], [0.324, 8.628, 20.816], [2.077, 5.871, 22.589], [5.576, 4.504, 21.114], [3.791, 4.684, 17.137], [3.62, 0.818, 18.463], [0.275, 9.432, 16.877], [5.574, 9.751, 21.115], [9.078, 4.501, 21.117], [7.375, 6.204, 18.516], [9.159, 7.254, 17.973], [9.053, 4.842, 18.986], [1.96, 3.513, 17.255], [6.872, 7.946, 17.168], [2.072, 3.06, 22.646], [1.638, 3.768, 14.816], [3.824, 3.386, 20.828], [7.691, 2.576, 17.921], [2.043, 4.754, 18.976], [3.696, 6.137, 18.51], [0.054, 2.206, 17.252], [9.073, 0.62, 22.583], [3.825, 8.634, 20.83], [0.323, 0.654, 20.631], [8.626, 3.568, 15.134], [5.395, 1.834, 18.526], [7.323, 5.913, 20.635], [2.846, 1.304, 14.052], [8.617, 8.714, 16.274], [9.074, 3.062, 22.643], [5.572, 5.872, 22.587], [0.029, 5.665, 13.486], [7.324, 1.917, 22.212], [0.249, 6.149, 18.544], [7.323, 8.635, 20.828], [2.073, 0.618, 22.582], [3.823, 1.913, 22.214], [9.066, 3.705, 17.025], [2.083, 9.974, 19.01], [1.91, 7.229, 18.178], [1.901, 6.621, 15.556], [10.491, 8.179, 12.602], [5.341, 0.224, 15.345], [3.764, 0.927, 15.429], [3.058, 10.33, 16.659], [5.496, 7.213, 19.023], [1.561, 5.49, 14.307], [2.065, 2.398, 11.421], [7.444, 9.243, 14.68], [1.272, 9.308, 12.893], [4.098, 7.906, 17.118], [9.633, 1.003, 11.796]]}, "structure_after_r2SCAN": {"cell_angstrom": [10.5, 10.5, 28.0], "elements": "O O O O O O Si O O O O Si O Si O O O O O O Si Si O O O Si O O Si Si O O Si O O O Si Si O O O Si O Si O Si O O O O O Si Si Si O O Si Si O Si O Si O Si O O O Si O O O Si O Hf Hf O O Hf O Hf Hf O O Hf O O Hf O O O O O Hf Hf Hf O O O O O O Hf O Hf O O O Hf O Hf O Hf Hf Hf O O Hf O O O O O O Hf O O O O O O O O Hf O O O Hf Hf O O Hf Hf O O O O O Ge O O Ge O O Ge O Ge", "tags": "011100101001001010101011100101000010110010110100011001110010010011011101122211221122222221111111222122221222111221111121211112221121122121222111111111111111", "positions_angstrom": [[5.513, 0.102, 5.666], [9.749, 0.727, 10.047], [2.607, 5.446, 12.993], [6.468, 7.021, 10.31], [1.048, 9.253, 6.43], [4.401, 6.578, 8.554], [4.294, 3.858, 9.774], [0.268, 1.223, 5.625], [7.361, 2.014, 11.359], [9.171, 1.807, 7.611], [7.974, 6.078, 5.497], [6.586, 3.448, 11.511], [6.774, 4.021, 6.475], [9.333, 6.546, 8.239], [8.228, 10.322, 12.051], [2.059, 8.61, 8.743], [8.19, 6.704, 12.31], [5.366, 3.629, 8.557], [9.093, 6.505, 9.844], [2.837, 3.448, 9.117], [5.238, 7.639, 9.479], [8.251, 4.642, 6.276], [3.885, 5.204, 10.662], [7.367, 4.649, 10.77], [0.28, 0.453, 12.859], [6.03, 10.327, 8.68], [4.247, 4.987, 6.512], [6.262, 0.04, 10.212], [10.263, 1.562, 8.764], [2.563, 8.496, 10.296], [8.074, 7.434, 7.684], [4.642, 2.486, 6.258], [9.298, 1.867, 5.991], [9.106, 3.44, 5.554], [7.208, 1.406, 14.255], [2.879, 0.58, 6.165], [6.804, 0.477, 11.625], [2.495, 5.668, 11.38], [4.71, 0.629, 8.14], [7.489, 8.835, 5.57], [5.698, 0.123, 12.733], [4.408, 0.924, 6.55], [2.047, 7.149, 11.002], [6.29, 0.056, 14.278], [7.22, 0.104, 7.627], [6.875, 2.989, 14.432], [5.75, 8.758, 8.443], [9.016, 5.047, 7.665], [2.831, 7.26, 6.609], [1.26, 4.811, 10.781], [2.0, 9.646, 11.295], [1.318, 0.357, 6.546], [1.547, 7.996, 7.336], [1.55, 3.375, 10.118], [1.79, 9.049, 14.301], [0.24, 3.001, 9.298], [7.268, 7.373, 6.25], [4.265, 6.544, 6.932], [8.591, 10.337, 18.9], [5.257, 3.793, 6.944], [1.049, 0.831, 8.082], [4.992, 8.395, 17.709], [5.643, 7.14, 6.29], [7.098, 10.354, 6.015], [5.108, 3.069, 10.941], [4.176, 8.414, 10.424], [0.276, 7.023, 7.618], [9.453, 7.101, 13.26], [6.491, 3.764, 13.073], [9.795, 2.62, 12.407], [8.124, 0.929, 5.353], [7.799, 6.227, 10.815], [1.587, 2.089, 18.471], [-0.207, 1.97, 22.046], [-0.206, 7.224, 22.045], [5.046, 3.123, 22.468], [9.138, 7.59, 14.767], [1.156, 2.403, 13.145], [8.547, 8.374, 22.469], [8.544, 9.809, 20.941], [-0.134, 0.498, 18.186], [7.493, 0.032, 16.669], [1.538, 8.372, 22.471], [6.793, 7.226, 22.05], [6.793, 0.72, 20.46], [3.293, 0.72, 20.458], [1.544, 4.558, 20.948], [5.044, 8.374, 22.477], [8.544, 5.932, 22.418], [6.722, 4.98, 16.9], [5.005, 9.848, 18.488], [5.056, 4.814, 18.86], [5.109, 3.545, 17.217], [1.636, 8.51, 16.234], [6.772, 0.761, 18.281], [-0.143, 4.859, 16.883], [6.797, 3.446, 20.653], [3.294, 5.971, 20.463], [-0.203, 5.963, 20.465], [3.242, 2.256, 16.514], [-0.205, 3.437, 20.656], [3.293, 7.222, 22.049], [5.041, 0.682, 22.415], [1.542, 9.807, 20.94], [5.568, 3.062, 15.37], [-0.207, 8.687, 20.646], [1.546, 5.93, 22.419], [5.045, 4.563, 20.944], [3.306, 4.711, 16.982], [3.12, 0.874, 18.314], [-0.19, 9.492, 16.723], [5.043, 9.811, 20.946], [8.547, 4.561, 20.947], [6.865, 6.249, 18.344], [8.678, 7.283, 17.798], [8.544, 4.898, 18.826], [1.49, 3.563, 17.075], [6.404, 7.987, 17.029], [1.542, 3.119, 22.476], [1.323, 3.78, 14.783], [3.294, 3.445, 20.659], [7.205, 2.59, 17.804], [1.545, 4.814, 18.812], [3.203, 6.178, 18.342], [-0.457, 2.232, 17.114], [8.542, 0.68, 22.413], [3.294, 8.694, 20.66], [-0.207, 0.713, 20.462], [8.215, 3.624, 15.057], [4.904, 1.872, 18.39], [6.792, 5.972, 20.465], [2.607, 1.275, 13.896], [8.233, 8.738, 16.151], [8.544, 3.122, 22.473], [5.042, 5.932, 22.418], [-0.14, 5.739, 13.378], [6.794, 1.976, 22.042], [-0.23, 6.189, 18.379], [6.793, 8.694, 20.659], [1.542, 0.677, 22.412], [3.292, 1.972, 22.044], [8.596, 3.724, 16.943], [1.565, 10.029, 18.84], [1.409, 7.292, 18.055], [1.607, 6.617, 15.508], [10.298, 8.235, 12.444], [4.99, 0.188, 15.283], [3.43, 0.927, 15.324], [2.64, 10.356, 16.522], [4.998, 7.26, 18.878], [1.35, 5.504, 14.237], [1.951, 2.442, 11.382], [7.072, 9.203, 14.554], [1.076, 9.359, 12.762], [3.624, 7.93, 16.971], [9.428, 1.055, 11.74]]}, "run_times": ["melt and quench of 2 cells with the learned potential PET-MAD, 64 runs (156 atoms): 2,518 to 5,607 s each on 4 vCPUs (AMD EPYC, Intel Xeon).", "r²SCAN relaxation, 128 runs (156 atoms): 89 to 1,239 s each on 16 vCPUs (AMD EPYC, Intel Xeon).", "HSE06 single point, 3 runs (156 atoms): 444 to 1,556 s each on 16 vCPUs (AMD EPYC, Intel Xeon)."]}